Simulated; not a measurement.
{"formula": "Fe2Pt3Zn", "space_group": "P4/mmm", "property": "orbital make-up of the electronic states", "method": {"name": "r²SCAN, with Löwdin's projections of the states", "program": "our DFT code", "known_error": "In our tests on 61 crystals, our DFT code and VASP agreed within 0.05 eV on a centre and 1 point on a share nine times in ten, but another choice of orbitals often changes a share by 10 to 60% of itself, and typically moves a centre by 0.1 eV, or by 0.3 for an early metal's d and 0.7 for a metal's p."}, "notes": ["Our DFT code projects the states on free atoms' orbitals, made orthogonal by Löwdin's method, and our own script averages over energy, so counts and shares are approximate.", "A shell's centre is the mean energy of the middle 80% of its filled states, over all its element's atoms, and its marks are the means around their 10% and 90% points. Its count includes its share of the bonds, so a formally empty shell has one too.", "In our tests against measurement (in arXiv:1505.05245 and arXiv:2007.11150), r²SCAN put the d states of Zn and Cd 1.6 to 3.2 eV too high.", "Energies are from the Fermi level, and states are counted down to −12 eV, or −17 for Zn 3d. A shell may have gaps between its marks, so its centre is a mean and needn't be a level. Weight in a distant band can pull a mark far out, and the centre too.", "Densities of states are of both spins, and are converged to about 5%, except beside narrow peaks and in dips. Those at the Fermi level are averaged over about 0.1 eV, so beside a steep edge they take in its tail.", "The rest of the states lies in shells that aren't named, such as most elements' outer s, or in no orbital, as between the atoms. Most metals' empty p shells aren't projected on, so their neighbours' counts and shares take in part of that weight.", "These states are calculated without spin–orbit coupling, which would split Pt 5d.", "The remaining notes are on the crystal's structure and ground state.", "r²SCAN puts the magnetic metals Cr, Fe and Co too low in energy beside many of their compounds, so one that has been made can seem unstable, most of all where that element is among its competing phases.", "r²SCAN can give a metal moments that are too large, or that the real one lacks, and can choose the wrong order."], "values": {"filled_shells": {"Fe 3d": {"electrons_per_atom": 6.5, "centre_eV": -3.42, "lower_mark_eV": -5.6, "upper_mark_eV": -0.7}, "Pt 5d": {"electrons_per_atom": 9.1, "centre_eV": -3.69, "lower_mark_eV": -6.1, "upper_mark_eV": -1.5}, "Zn 3d": {"electrons_per_atom": 10.0, "centre_eV": -7.47, "lower_mark_eV": -8.0, "upper_mark_eV": -6.2}}, "states_at_the_fermi_level_per_eV_per_atom": 0.46, "mean_states_per_eV_per_atom_in_ranges_from_the_fermi_level": {"−1.5 to 0 eV": 0.68, "−0.3 to 0 eV": 0.58, "0 to 0.3 eV": 0.39, "0 to 1.5 eV": 0.65}, "shares_at_the_fermi_level_percent": {"Fe 3d": 55, "Pt 5d": 23, "the rest": 21}, "states_at_the_fermi_level_per_eV_per_atom_of_its_element": {"Fe 3d": 0.76, "Pt 5d": 0.21, "Zn 3d": 0.008}}, "structure": {"cell": {"a": 2.773, "c": 10.923}, "sites": [["Fe", "2g", 0, 0, 0.1676], ["Pt", "1c", 0.5, 0.5, 0], ["Pt", "2h", 0.5, 0.5, 0.3335], ["Zn", "1b", 0, 0, 0.5]], "relaxed_in": "r²SCAN", "starting_structure": "a calculated one from the Alexandria database"}, "ground_state": {"method": "r²SCAN", "program": "our DFT code", "energy_above_hull_meV_per_atom": 5, "magnetic_order": "ferromagnetic"}, "notes_on_the_results": {"notes": ["Within 1.5 eV of the Fermi level the density of states, per eV and atom and averaged over about 0.1 eV, is highest (1.15) at −1.45 eV. Within 1.5 eV of the Fermi level it is lowest (0.36) at +0.25 eV."]}, "run_times": {"this_property": ["Our DFT code, r²SCAN single point with density of states (6 atoms, 676 k-points, 3,456-point k-mesh for the density of states, spin-polarised): 27 s on 16 vCPUs (AMD EPYC)."]}}